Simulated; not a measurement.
{"formula": "ZnGeP2", "space_group": "I-42d", "property": "the electronic and static permittivities, Born charges and optical vibrations at Γ", "method": {"name": "the dielectric response, starting from the crystal as relaxed in PBE0", "program": "our DFT code", "run_in": "PBE0", "by_quantity": ["birefringence: PBE0, of the electrons alone, at long wavelengths; in size", "refractive index: PBE0, of the electrons alone, at long wavelengths"], "in_general": "Perturbation theory gives the electronic permittivity and, except in most magnets, the Born charges. Where it can't take the ground state's functional, another stands in. Harmonic vibrations give the ions' part. Against measurements, r²SCAN's electronic permittivity was typically 5% off (HSE06's 2%), at worst 31% high or 66% low, and the top frequency 3%. Across 120 crystals, r²SCAN's static permittivity was typically 4% off below 20, and 21% above. Our DFT code gives the electrons' response and force constants. A repeat uses VASP. Our own scripts take slopes where runs give only forces or Berry phases, impose symmetry and sum rules, find the modes, and apply Gonze and Lee's formulas.", "caveats": ["Our DFT code calculated the response to a field and the vibrations at Γ by perturbation theory in PBE0, for the relaxed crystal. The force constants come from a coarser k-mesh than usual, and are corrected by the change that r²SCAN shows between the two. The field's k-mesh was a little too coarse. So the response is corrected by two thirds of the change that r²SCAN shows from that mesh to a converged one, since HSE06's electronic permittivity changed by about that share in our tests."]}, "structure": {"cell": {"a": 5.47, "c": 10.725}, "sites": [["Zn", "4a", 0, 0, 0], ["Ge", "4b", 0, 0, 0.5], ["P", "8d", 0.2574, 0.25, 0.125]], "relaxed_in": "PBE0", "starting_structure": "a measured one from the Crystallography Open Database"}, "values": {"electronic_permittivity": 9.43, "static_permittivity": 11.1, "refractive_index": 3.07, "birefringence": 0.032, "lowest_optical_vibration_at_Γ_in_cm⁻¹": 101, "highest_vibration_at_Γ_without_the_longitudinal_shift_in_cm⁻¹": 406, "highest_vibration_at_Γ_with_the_longitudinal_shift_in_cm⁻¹": 415}, "notes_on_the_results": {"notes": ["Our DFT code calculated the response to a field and the vibrations at Γ by perturbation theory in PBE0, for the relaxed crystal. The force constants come from a coarser k-mesh than usual, and are corrected by the change that r²SCAN shows between the two. The field's k-mesh was a little too coarse. So the response is corrected by two thirds of the change that r²SCAN shows from that mesh to a converged one, since HSE06's electronic permittivity changed by about that share in our tests. Uncorrected, its mean is 9.22.", "Electronic permittivity ε∞, with the ions held: 9.36 in the plane of a and b and 9.56 along c, with a mean of 9.43. Well below the gap and above the vibrations, the mean gives a refractive index of 3.070, and the birefringence is 0.032, with the higher index for a field along c.", "Born charges in e, as means over directions: Zn +1.69, Ge +2.13, P −1.91.", "Static permittivity, with the ions free and the cell held: 11.1 in the plane of a and b and 11.2 along c, with a mean of 11.1. Of the 1.69 that the ions add to the mean, 0.45 comes from the vibration at 340 cm⁻¹ (kinetic energy 76% P and 18% Zn), 0.44 from that at 371 cm⁻¹ (71% P and 25% Ge) and 0.33 from that at 390 cm⁻¹ (75% P and 25% Ge). The lowest vibration that adds 0.1 or more is at 327 cm⁻¹ (81% P and 19% Zn), and adds 0.25. The polar vibrations' mean frequency, weighted by what each adds and taken over inverse squares, is 339 cm⁻¹. That leaves out those under 206 cm⁻¹, which together add only 0.02.", "Optical vibrations at Γ, without the longitudinal shift, in cm⁻¹: 101* (×2), 124*, 125, 147* (×2), 206* (×2), 249, 322, 327* (×2), 331, 340*, 371, 371* (×2), 390* (×2), 392, 406*. Those marked * are infrared-active. The lowest one's kinetic energy is 64% Zn, 20% P and 17% Ge, and the highest one's 81% P and 19% Ge. With the field that a long polar wave brings, the highest frequency in any direction is 415 cm⁻¹."]}, "run_times": {"this_calculation": ["Our DFT code, PBE0 DFPT Γ-point phonons with their ground state (8 atoms, 75 k-points): 13 min on 16 vCPUs (Intel Xeon).", "Our DFT code, r²SCAN DFPT Γ-point phonons with their ground state, 2 runs (8 atoms): 59 s (5×5×5 k-mesh) and 84 s (75 k-points) on 16 vCPUs (Intel Xeon).", "Our DFT code, PBE0 single point (8 atoms, 32 k-points): 14 s on 16 vCPUs (Intel Xeon).", "Our DFT code, PBE0 DFPT permittivity and Born charges with their ground state (8 atoms, 32 k-points): 9.2 min on 16 vCPUs (Intel Xeon).", "Our DFT code, PBE0 DFPT permittivity and Born charges with their ground state (8 atoms, 5×5×5 k-mesh): 3.1 min on 32 vCPUs (AMD EPYC).", "Our DFT code, r²SCAN DFPT permittivity and Born charges with their ground state (8 atoms, 32 k-points): 73 s on 4 vCPUs (Intel Xeon).", "Our DFT code, r²SCAN DFPT permittivity and Born charges with their ground state, 2 runs (8 atoms, 5×5×5 k-mesh): 2.0 min (6×6×6 k-mesh for the field's response in a reduced basis) and 2.9 min on 16 vCPUs (Intel Xeon).", "Together these used 9.6 vCPU-hours."]}}